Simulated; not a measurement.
{"formula": "Fe2SnCl8", "space_group": "C2/m", "property": "Mössbauer parameters", "of": {"nucleus": "119Sn"}, "method": {"name": "r²SCAN+rVV10", "program": "dft", "known_error": "In our tests its isomer shifts missed 27 measured ones by 0.12 mm/s on average, and its splittings were typically a quarter off, and too large for tin(II)."}, "notes": ["The parameters are for atoms at rest. Velocities are for the γ ray of 23.87 keV. They are calculated without the U, on the structure and in the magnetic order that r²SCAN+U+rVV10 gave. The splitting has the sign of eQVzz, for the excited level's tabulated quadrupole moment Q of −132 mb (Stone, IAEA, INDC(NDS)-0833, 2021).", "The hyperfine field rests on the calculated magnetic order, leaves out its orbital and dipolar parts, and isn't given as a value. At Sb in Pd₂MnSb it was 15% too large (Phys. Rev. C 13, OSTI 7362589).", "The isomer shift is against CaSnO₃ or SnO₂, from the density at the nucleus by a straight line that is fitted to the measured shifts of 27 sites. How well it ranks similar crystals hasn't been tested.", "Spin–orbit coupling is left out, which can move the gradients at and beside Sn. In our tests it moved some heavy elements' by next to nothing, and Bi's in Bi₂Se₃ by over half.", "The gradients are those of the magnetic state, whose order, uneven filling of the orbitals or slight distortion can give a site a gradient or an asymmetry that the structure's symmetry forbids.", "Where the asymmetry is near 1, the signs and Vzz's axis say little.", "The remaining notes are on the crystal's structure and ground state.", "A non-collinear magnetic order, of which none was calculated, may be lower.", "In our tests on five chlorides and bromides, the gap in r²SCAN with a U was up to 1.5 eV too narrow.", "r²SCAN+U+rVV10 can choose the wrong magnetic order, or give one to a crystal that really has none."], "caution": "The crystal's structure or ground state is in some doubt; see the notes after the results.", "values": {"sites": {"Sn": {"isomer_shift_mm_per_s": 4.13, "quadrupole_splitting_mm_per_s": -0.36, "Vzz_1e21_V_per_m2": 3.88, "asymmetry": 0.9, "Vzz_axis": "along b", "contact_hyperfine_field_T": null}}}, "structure": {"cell": {"a": 12.748, "b": 7.377, "c": 6.671, "beta": 101.9}, "sites": [["Fe", "4i", 0.1995, 0, 0.666], ["Sn", "2a", 0, 0, 0], ["Cl", "4i", 0.1771, 0, 0.3249], ["Cl", "4i", 0.3708, 0, 0.781], ["Cl", "8j", 0.1115, 0.2301, 0.7736]], "relaxed_in": "r²SCAN+U+rVV10 (U = 2.5 eV on Fe)", "starting_structure": "a calculated one from the Alexandria database"}, "ground_state": {"method": "r²SCAN+U+rVV10", "program": "dft", "energy_above_hull_meV_per_atom": 145, "magnetic_order": "antiferromagnetic"}, "notes_on_the_results": {"notes": ["At Sn the calculation gives a contact hyperfine field of zero.", "By Löwdin's projections, Sn's valence shell holds 1.91 s and 1.29 p electrons, of which the p orbital along the axis of Vzz holds 0.39 electrons, and the two across it 0.45 each on average. These counts move charge from anions to cations, so they compare only between sites with like neighbours, and to about 0.03 electron. In our tests an imbalance of under 0.2 electron followed the gradient poorly. In a few test crystals an s electron was worth about +3.6 mm/s of shift, and a p electron −0.4.", "The remaining notes are on the crystal's structure and ground state.", "The crystal's relaxation moved far from the starting structure."]}, "run_times": {"this_property": ["r²SCAN+rVV10 single point (11 atoms, 30 k-points, spin-polarised): 26 s on 4 vCPUs (Intel Xeon).", "r²SCAN+rVV10 single point (11 atoms, 135 k-points, spin-polarised): 9 s on 16 vCPUs (AMD EPYC).", "r²SCAN+rVV10 single point with electric field gradients (11 atoms, 135 k-points, spin-polarised): 26 s on 16 vCPUs (AMD EPYC).", "r²SCAN+rVV10 single point (11 atoms, 135 k-points, spin-polarised): 32 s on 16 vCPUs (AMD EPYC).", "Together these used 20 vCPU-minutes."]}}